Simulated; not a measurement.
{"formula": "Bi2NiTiO6", "space_group": "R3", "property": "surface energy and band edges", "of": {"face": "(0 1 -1 5)", "terminations": ["O, with O at 0.21 Å and Ni at 0.42 Å beneath it as cut", "O, with Bi at 0.43 Å beneath it as cut"]}, "method": {"name": "r²SCAN+U (U = 2.4 eV on Ni and 1.4 eV on Ti) on a slab", "program": "dft"}, "notes": ["The cut parts a slightly buckled plane of atoms, and a face that ends in the whole plane can have very different values.", "The cut breaks 9.7 Bi–O (2.25 to 2.54 Å), 5.8 Ni–O (2.04 to 2.14 Å) and 3.9 Ti–O (2.08 Å) bonds per nm², for the two new faces together.", "The slab's two sides differ, so its energy and stress are their means, and any pair of numbers is in the order of the terminations.", "With a U, the d or f electrons at a face may have several states, and no other was sought.", "The slab is bare and stoichiometric. A learned potential (PET-OMat) chose its cut.", "The values leave out spin–orbit coupling.", "The remaining notes are on the crystal's structure and ground state.", "In our tests on oxides of divalent Mn or Ni, the gap in r²SCAN with a U was mostly too narrow, by up to 1.8 eV.", "With spin–orbit coupling a gap in r²SCAN+U is usually too narrow, so it needn't be nearer the real one than the gap without.", "r²SCAN+U can choose the wrong magnetic order, or give one to a crystal that really has none."], "caution": "Some of these results are doubtful; see the notes after them.", "structure": {"cell": {"a": 5.577, "c": 13.894}, "sites": [["Bi", "3a", 0, 0, 0], ["Bi", "3a", 0, 0, 0.4938], ["Ni", "3a", 0, 0, 0.716], ["Ti", "3a", 0, 0, 0.2193], ["O", "9b", 0.1025, 0.3621, 0.7847], ["O", "9b", 0.1065, 0.768, 0.2828]], "relaxed_in": "r²SCAN+U (U = 2.4 eV on Ni and 1.4 eV on Ti)", "starting_structure": "a calculated one from the Alexandria database", "slab": {"atoms": 160, "thickness_A": 19.3, "surface_cell": {"a": 5.58, "b": 18.57, "gamma": 90.0}}}, "values": {"mean_surface_energy_J_per_m2": null, "ionisation_energy_eV": null, "electron_affinity_eV": null}, "ground_state": {"method": "r²SCAN+U", "program": "dft", "energy_above_hull_meV_per_atom": 27, "magnetic_order": "antiferromagnetic"}, "notes_on_the_results": {"notes": ["As cut, the slab has an electric field inside, from a polar cut or from charge that passes between its sides, and it wasn't relaxed. Another termination of this face needn't have one. Such a field tilts a slab's levels, and makes its energy depend on its thickness. So its figures are unreliable, and none is given as a value."], "on_the_method": {"known_error": "None applies, since it gives no value."}}, "run_times": {"this_property": ["The learned potential PET-OMat, first guess at the structure, which DFT may not use (20 atoms): 9 s on 4 vCPUs (AMD EPYC).", "The learned potential PET-OMat, screening and relaxations of candidate slabs, 7 runs: from 9 s (at most 96 atoms) to 6.1 min (at most 200 atoms, 6 faces) on 16 vCPUs, summing to 16 min.", "r²SCAN+U single point, 22 runs (spin-polarised): from 17 s (20 atoms, 72 k-points) to 8.7 min (160 atoms, 8 k-points, cell with vacuum) on 16 vCPUs, summing to 76 min.", "r²SCAN+U single point, 2 runs (20 atoms, spin-polarised): 64 s (56 k-points) and 94 s (72 k-points) on 4 vCPUs (Intel Xeon).", "r²SCAN+U single point, 4 runs (spin-polarised, cell with vacuum): from 7.5 min (120 atoms, 40 k-points) to 20 min (100 atoms, 60 k-points) on 32 vCPUs (Intel Xeon), summing to 57 min.", "r²SCAN+U relaxation in a fixed cell, 6 runs (spin-polarised, cell with vacuum): from 77 s (80 atoms, 4 k-points, 7 steps) to 11 min (120 atoms, 6 k-points, 9 steps) on 16 vCPUs, summing to 27 min.", "r²SCAN+U single point with band energies, 3 runs (120 atoms, spin-polarised, cell with vacuum): from 5.0 min (9 k-points, bands at 14 k-points) to 21 min (8 k-points, bands at 22 k-points) on 16 vCPUs, summing to 36 min.", "r²SCAN+U single point with band energies (20 atoms, 32 k-points, bands at 1 k-point, spin-polarised): 24 s on 4 vCPUs (Intel Xeon).", "HSE06 single point with band energies (20 atoms, 32 k-points, bands at 1 k-point, spin-polarised): 90 s on 16 vCPUs (AMD EPYC).", "HSE06 single point, 3 runs (80 atoms, spin-polarised, cell with vacuum): from 7.8 min (4 k-points) to 15 min (3 k-points) on 16 vCPUs (Intel Xeon), summing to 31 min.", "Together these used 81 vCPU-hours.", "These runs were for 6 cuts of its faces together."]}}